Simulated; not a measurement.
{"series": "Permittivity and gap: anatase TiO₂ with 2 M for Ti and 2 Sb for Ti in 8 formula units, in the lowest arrangement found, stress-free", "what_changes": "M", "about": "These values are gathered from the members' own records, and the series may have further members that aren't given here. A pair of members is compared in the methods that have both. The methods disagree on it if two put it in opposite orders, each by more than any stated margin, and it's otherwise too close to tell if one is within that margin. Signs are counted likewise. A percentage is null where the mean size is within the margin. Agreement between methods doesn't show that they're right.", "quantities": [{"quantity": "1000 over the mean static permittivity", "methods_and_checks": ["DFT in VASP at 0 K, in small ordered cells, from structures that the learned potential PET-MAD proposed. Each functional has its own relaxations. A ferroelectric cell's permittivity is that of one frozen domain. So a dopant or strain that makes it more polar can lower it here, and yet raise it at room temperature, by bringing the Curie point nearer. No such permittivity has a check against measurements. Of the checks against measurements that bear on such cells, r²SCAN+rVV10 passed 1 and missed 3, as the members' records say. It missed the check of changes with doping and alloying. A doped cell is one arrangement in one shape of cell, either of which can decide the sign of a change."], "members": [{"member": "Al", "note": "As the cell repeats, its added Al and Sb atoms form endless sheets of sites under 4 Å apart.", "r²SCAN+rVV10": 45.1, "PBEsol": 41.9, "LDA": 47.3}, {"member": "Ga", "note": "As the cell repeats, its added Sb and Ga atoms form endless rows of sites under 4 Å apart. By formal charges, its ions' shifts give a polarisation in µC/cm² of 2.3 in r²SCAN+rVV10, 1.8 in PBEsol and 1.8 in the LDA.", "r²SCAN+rVV10": 50.5, "PBEsol": 48.5, "LDA": 52.8}, {"member": "In", "note": "As the cell repeats, its added In and Sb atoms form endless rows of sites under 4 Å apart.", "r²SCAN+rVV10": 51.9, "PBEsol": 49.3, "LDA": 54.3}, {"member": "Sc", "note": "As the cell repeats, its added Sc and Sb atoms form endless rows of sites under 4 Å apart.", "r²SCAN+rVV10": 52.6, "PBEsol": 50.2, "LDA": 54.5}], "agreement": {"margin": 0.6, "all methods": {"on_each_member's_sign": {"agree": 4, "disagree": 0}, "on_each_pair's_order": {"agree": 5, "disagree": 0, "too_close_to_tell": 1}}, "PBEsol against r²SCAN+rVV10": {"on_each_member's_sign": {"agree": 4, "disagree": 0}, "on_each_pair's_order": {"agree": 6, "disagree": 0}, "mean_difference": -2.55, "mean_absolute_difference_as_percent_of_the_mean_size": 5.1, "mean_absolute_difference_in_changes_between_members_as_percent_of_their_mean_size": 15.9}, "LDA against r²SCAN+rVV10": {"on_each_member's_sign": {"agree": 4, "disagree": 0}, "on_each_pair's_order": {"agree": 5, "disagree": 0, "too_close_to_tell": 1}, "mean_difference": 2.2, "mean_absolute_difference_as_percent_of_the_mean_size": 4.4, "mean_absolute_difference_in_changes_between_members_as_percent_of_their_mean_size": 6.7}}}, {"quantity": "the permittivity between fields of ±1 MV/cm along the most polarisable axis", "methods_and_checks": ["DFT in VASP at 0 K, in small ordered cells, from structures that the learned potential PET-MAD proposed. Each functional has its own relaxations. Of the checks against measurements that bear on such cells, r²SCAN+rVV10 passed none and missed 1, as the members' records say. A doped cell is one arrangement in one shape of cell, either of which can decide the sign of a change."], "members": [{"member": "Al", "note": "As the cell repeats, its added Al and Sb atoms form endless sheets of sites under 4 Å apart.", "r²SCAN+rVV10": 30.3, "PBEsol": 33.1, "LDA": 27.8}, {"member": "Ga", "note": "As the cell repeats, its added Sb and Ga atoms form endless rows of sites under 4 Å apart.", "r²SCAN+rVV10": 20.4, "PBEsol": 21.8, "LDA": 19.9}, {"member": "In", "note": "As the cell repeats, its added In and Sb atoms form endless rows of sites under 4 Å apart.", "r²SCAN+rVV10": 20.2, "PBEsol": 21.6, "LDA": 19.5}, {"member": "Sc", "note": "As the cell repeats, its added Sc and Sb atoms form endless rows of sites under 4 Å apart.", "r²SCAN+rVV10": 19.8, "PBEsol": 20.8, "LDA": 19.0}], "agreement": {"margin": 0.8, "all methods": {"on_each_member's_sign": {"agree": 4, "disagree": 0}, "on_each_pair's_order": {"agree": 3, "disagree": 0, "too_close_to_tell": 3}}, "PBEsol against r²SCAN+rVV10": {"on_each_member's_sign": {"agree": 4, "disagree": 0}, "on_each_pair's_order": {"agree": 3, "disagree": 0, "too_close_to_tell": 3}, "mean_difference": 1.65, "mean_absolute_difference_as_percent_of_the_mean_size": 7.3, "mean_absolute_difference_in_changes_between_members_as_percent_of_their_mean_size": 17.0}, "LDA against r²SCAN+rVV10": {"on_each_member's_sign": {"agree": 4, "disagree": 0}, "on_each_pair's_order": {"agree": 3, "disagree": 0, "too_close_to_tell": 3}, "mean_difference": -1.12, "mean_absolute_difference_as_percent_of_the_mean_size": 5.0, "mean_absolute_difference_in_changes_between_members_as_percent_of_their_mean_size": 19.2}}}, {"quantity": "the gap, in eV", "methods_and_checks": ["DFT in VASP at 0 K, in small ordered cells, from structures that the learned potential PET-MAD proposed. Each functional has its own relaxations, but for the hybrids and any G₀W₀, which are on the r²SCAN+rVV10 structures. Of the checks against measurements that bear on such cells, HSE06 passed 1 and missed none, as the members' records say. A doped cell is one arrangement in one shape of cell, either of which can decide the sign of a change."], "members": [{"member": "Al", "note": "As the cell repeats, its added Al and Sb atoms form endless sheets of sites under 4 Å apart.", "r²SCAN+rVV10": 2.57, "PBEsol": 2.18, "LDA": 2.16, "HSE06": 3.81, "dielectric-dependent hybrid": 4.04}, {"member": "Ga", "note": "As the cell repeats, its added Sb and Ga atoms form endless rows of sites under 4 Å apart.", "r²SCAN+rVV10": 3.22, "PBEsol": 2.75, "LDA": 2.77, "HSE06": 4.46, "dielectric-dependent hybrid": 4.67}, {"member": "In", "note": "As the cell repeats, its added In and Sb atoms form endless rows of sites under 4 Å apart.", "r²SCAN+rVV10": 3.2, "PBEsol": 2.72, "LDA": 2.77, "HSE06": 4.48, "dielectric-dependent hybrid": 4.69}, {"member": "Sc", "note": "As the cell repeats, its added Sc and Sb atoms form endless rows of sites under 4 Å apart.", "r²SCAN+rVV10": 3.58, "PBEsol": 3.11, "LDA": 3.18, "HSE06": 4.87, "dielectric-dependent hybrid": 5.06}], "agreement": {"margin": 0.02, "all methods": {"on_each_member's_sign": {"agree": 4, "disagree": 0}, "on_each_pair's_order": {"agree": 5, "disagree": 0, "too_close_to_tell": 1}}, "PBEsol against r²SCAN+rVV10": {"on_each_member's_sign": {"agree": 4, "disagree": 0}, "on_each_pair's_order": {"agree": 5, "disagree": 0, "too_close_to_tell": 1}, "mean_difference": -0.453, "mean_absolute_difference_as_percent_of_the_mean_size": 14.4, "mean_absolute_difference_in_changes_between_members_as_percent_of_their_mean_size": 8.9}, "LDA against r²SCAN+rVV10": {"on_each_member's_sign": {"agree": 4, "disagree": 0}, "on_each_pair's_order": {"agree": 5, "disagree": 0, "too_close_to_tell": 1}, "mean_difference": -0.422, "mean_absolute_difference_as_percent_of_the_mean_size": 13.4, "mean_absolute_difference_in_changes_between_members_as_percent_of_their_mean_size": 5.6}, "HSE06 against r²SCAN+rVV10": {"on_each_member's_sign": {"agree": 4, "disagree": 0}, "on_each_pair's_order": {"agree": 5, "disagree": 0, "too_close_to_tell": 1}, "mean_difference": 1.26, "mean_absolute_difference_as_percent_of_the_mean_size": 40.2, "mean_absolute_difference_in_changes_between_members_as_percent_of_their_mean_size": 6.2}, "dielectric-dependent hybrid against r²SCAN+rVV10": {"on_each_member's_sign": {"agree": 4, "disagree": 0}, "on_each_pair's_order": {"agree": 5, "disagree": 0, "too_close_to_tell": 1}, "mean_difference": 1.47, "mean_absolute_difference_as_percent_of_the_mean_size": 46.9, "mean_absolute_difference_in_changes_between_members_as_percent_of_their_mean_size": 4.3}}}]}